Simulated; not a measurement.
{"formula": "ZnMn3O10", "space_group": "P1", "property": "electronic permittivity and Born charges", "method": {"name": "HSE06 perturbation theory, with the ions held, on the structure from r²SCAN+U+rVV10 (U = 1.7 eV on Mn), in its magnetic order", "program": "dft", "known_error": "In our tests of HSE06 on 15 magnetic insulators, beside four in which it gave no value or didn't finish, the electronic permittivity was typically 6% from the measured one, and no crystal's mean error was much over 10%, except in two compounds of Eu, whose values were 20 and 51% too high, but no tested crystal was made of layers or chains."}, "notes": ["The indices and the reflectance, at normal incidence, hold well below the gap and above the vibrations, and the polarisability is by Clausius and Mossotti's relation. A single permittivity is a mean over directions, and the single index and the reflectance follow from the mean electronic permittivity. The principal indices are listed lowest first, and the birefringence is their spread.", "Tensors have x along a and y in the plane of a and b, and a Born tensor is that of the atom at its site's listed position, with a row for each direction of the field. An element's sites are numbered in the structure's order.", "The structure's stability wasn't tested in HSE06.", "The remaining notes are on the crystal's structure and ground state.", "In our tests on oxides, the gap in r²SCAN with a U missed measured ones by 0.5 eV on average, and was about as often too wide as too narrow.", "r²SCAN+U+rVV10 can choose the wrong magnetic order, or give one to a crystal that really has none."], "caution": "The crystal's structure or ground state is in some doubt; see the notes after the results.", "values": {"electronic_permittivity": 4.22, "refractive_index": 2.06, "principal_refractive_indices": [1.537, 2.266, 2.276], "birefringence": 0.738, "reflectance_below_the_gap": 0.119, "electronic_polarisability_Å3_per_formula_unit": 22.0, "electronic_permittivity_tensor": [[5.16, 0.02, 0.02], [0.02, 5.15, -0.01], [0.02, -0.01, 2.36]], "born_charges_e": [{"site": "Zn1", "mean": 2.25, "tensor": [[2.47, 0.07, -0.04], [0.14, 2.49, -0.05], [0.06, -0.1, 1.81]]}, {"site": "Zn2", "mean": 2.28, "tensor": [[2.5, 0.05, 0.12], [-0.04, 2.46, -0.02], [0.07, 0.04, 1.88]]}, {"site": "Mn1", "mean": 4.09, "tensor": [[5.53, -0.61, -0.34], [-0.61, 5.65, 0.47], [-0.19, 0.22, 1.08]]}, {"site": "Mn2", "mean": 4.11, "tensor": [[6.15, 0.29, 0.59], [0.27, 5.07, 0.07], [0.27, 0.02, 1.12]]}, {"site": "Mn3", "mean": 4.12, "tensor": [[5.14, 0.31, -0.25], [0.31, 6.16, -0.52], [-0.11, -0.24, 1.06]]}, {"site": "Mn4", "mean": 4.12, "tensor": [[5.12, 0.33, -0.22], [0.32, 6.14, -0.51], [-0.09, -0.27, 1.1]]}, {"site": "Mn5", "mean": 4.12, "tensor": [[6.17, 0.27, 0.63], [0.29, 5.06, 0.04], [0.29, 0.04, 1.13]]}, {"site": "Mn6", "mean": 4.11, "tensor": [[5.56, -0.59, -0.36], [-0.6, 5.62, 0.45], [-0.17, 0.22, 1.15]]}, {"site": "O1", "mean": 0.03, "tensor": [[0.02, -0.06, 0.05], [-0.03, 0.02, 0.05], [0.08, 0.07, 0.05]]}, {"site": "O2", "mean": -2.06, "tensor": [[-3.22, 0.47, 0.28], [0.46, -2.03, 0.74], [0.09, 0.36, -0.94]]}, {"site": "O3", "mean": -2.11, "tensor": [[-2.93, 0.21, 0.02], [0.11, -2.82, -0.04], [0, -0.06, -0.57]]}, {"site": "O4", "mean": -2.05, "tensor": [[-1.92, 0.29, -0.79], [0.33, -3.35, -0.09], [-0.38, -0.04, -0.88]]}, {"site": "O5", "mean": -0.19, "tensor": [[-0.21, 0.07, -0.13], [0.06, -0.09, 0.03], [-0.18, -0.02, -0.26]]}, {"site": "O6", "mean": -2.05, "tensor": [[-2.73, -0.79, 0.5], [-0.76, -2.52, -0.62], [0.25, -0.31, -0.9]]}, {"site": "O7", "mean": -1.98, "tensor": [[-2.71, -0.12, -0.01], [0.12, -2.69, 0.01], [0.01, 0.03, -0.55]]}, {"site": "O8", "mean": -2.1, "tensor": [[-2.72, 0.02, 0.08], [-0.06, -3.03, 0.01], [0.06, 0.01, -0.54]]}, {"site": "O9", "mean": 0.13, "tensor": [[0.14, -0.04, -0.01], [0, 0.1, 0], [-0.03, 0.01, 0.15]]}, {"site": "O10", "mean": -2.11, "tensor": [[-2.97, -0.08, -0.08], [-0.18, -2.78, 0.01], [-0.05, 0.01, -0.58]]}, {"site": "O11", "mean": -2.1, "tensor": [[-2.97, -0.08, -0.05], [-0.18, -2.76, 0.02], [-0.05, 0.06, -0.56]]}, {"site": "O12", "mean": -2.11, "tensor": [[-2.72, 0.05, 0.05], [-0.04, -3.04, 0], [0.06, 0.01, -0.55]]}, {"site": "O13", "mean": -1.99, "tensor": [[-2.73, -0.11, -0.01], [0.11, -2.71, 0], [-0.02, 0, -0.54]]}, {"site": "O14", "mean": -2.07, "tensor": [[-2.76, -0.75, 0.51], [-0.75, -2.55, -0.6], [0.25, -0.28, -0.92]]}, {"site": "O15", "mean": -0.06, "tensor": [[-0.06, -0.04, -0.07], [-0.08, -0.03, -0.07], [-0.14, -0.05, -0.09]]}, {"site": "O16", "mean": -0.02, "tensor": [[0.02, 0.01, 0.01], [0.05, -0.05, -0.08], [0.06, -0.11, -0.03]]}, {"site": "O17", "mean": -2.08, "tensor": [[-1.95, 0.24, -0.8], [0.29, -3.35, -0.14], [-0.39, -0.06, -0.93]]}, {"site": "O18", "mean": -2.11, "tensor": [[-2.93, 0.18, -0.01], [0.1, -2.83, -0.03], [-0.01, -0.05, -0.57]]}, {"site": "O19", "mean": -0.12, "tensor": [[-0.08, -0.07, 0.12], [-0.09, -0.09, 0.11], [0.11, 0.15, -0.2]]}, {"site": "O20", "mean": -2.06, "tensor": [[-3.21, 0.49, 0.24], [0.49, -2.04, 0.77], [0.13, 0.37, -0.93]]}]}, "structure": {"cell": {"a": 7.564, "b": 7.569, "c": 7.898, "alpha": 66.35, "beta": 84.08, "gamma": 60.12}, "sites": [["Zn", "1a", 0, 0, 0], ["Zn", "1a", 0.0613, 0.7895, 0.432], ["Mn", "1a", 0.1736, 0.1791, 0.2162], ["Mn", "1a", 0.3163, 0.4668, 0.2145], ["Mn", "1a", 0.4589, 0.7516, 0.2154], ["Mn", "1a", 0.6029, 0.0371, 0.2156], ["Mn", "1a", 0.7452, 0.3234, 0.2141], ["Mn", "1a", 0.8884, 0.61, 0.2141], ["O", "1a", 0.0618, 0.3973, 0.716], ["O", "1a", 0.0653, 0.7035, 0.0684], ["O", "1a", 0.1444, 0.3565, 0.3483], ["O", "1a", 0.2201, 0.016, 0.0725], ["O", "1a", 0.2604, 0.6656, 0.7101], ["O", "1a", 0.3124, 0.6143, 0.3594], ["O", "1a", 0.3466, 0.2904, 0.0842], ["O", "1a", 0.427, 0.9247, 0.3499], ["O", "1a", 0.4452, 0.5632, 0.7214], ["O", "1a", 0.4866, 0.5822, 0.0806], ["O", "1a", 0.5742, 0.2089, 0.348], ["O", "1a", 0.6346, 0.8639, 0.0817], ["O", "1a", 0.7157, 0.4976, 0.3459], ["O", "1a", 0.7481, 0.175, 0.0695], ["O", "1a", 0.7816, 0.051, 0.7244], ["O", "1a", 0.8129, 0.8878, 0.7058], ["O", "1a", 0.8429, 0.7713, 0.3596], ["O", "1a", 0.9176, 0.4333, 0.0807], ["O", "1a", 0.9707, 0.3049, 0.7151], ["O", "1a", 0.996, 0.0871, 0.3607]], "relaxed_in": "r²SCAN+U+rVV10 (U = 1.7 eV on Mn)", "starting_structure": "a calculated one from the Alexandria database"}, "ground_state": {"method": "r²SCAN+U+rVV10", "program": "dft", "energy_above_hull_meV_per_atom": 77, "magnetic_order": "ferromagnetic"}, "notes_on_the_results": {"notes": ["Light that passes straight through the layers has indices of 2.266 and 2.276, which differ by 0.010.", "The remaining notes are on the crystal's structure and ground state.", "The crystal's relaxation moved far from the starting structure.", "The crystal's relaxation began in space group R-3 with 28 atoms in the primitive cell, and didn't keep that symmetry.", "The crystal holds O₂ or O₃ units that are hardly reduced. They gain from oxygen's fitted energy without having reacted, so it looks more stable than it is."]}, "run_times": {"this_property": ["HSE06 single point (28 atoms, 3×3×3 k-mesh, spin-polarised): 2.1 min on 16 vCPUs (AMD EPYC).", "HSE06 DFPT permittivity and Born charges with their ground state (28 atoms, 3×3×3 k-mesh, further k-points of its own for the field's response, spin-polarised): 13 min on 32 vCPUs (AMD EPYC).", "Together these used 7.7 vCPU-hours."]}}